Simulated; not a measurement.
{"formula": "LaFe8Si5", "space_group": "I4/mcm", "property": "magnetic ground state among collinear orders", "method": {"name": "r²SCAN", "program": "dft", "known_error": "On metals of V to Ni other than oxides and halides in our tests, it told rightly whether a magnet has a net moment or is an antiferromagnet in 82 of 96, made strong magnets' net moments 14% too large on average, and gave moments to 13 of 22 that have no magnetic order. Its competing phases and elements may have used any of our builds. Put on one zero, their energies agreed within 0.13 meV per atom in nine of ten, but about one magnetic run in fifty ended in another state."}, "notes": ["The moments are spins alone, and a site's is that within a sphere whose radius is about 0.4 of its atom's shortest bond.", "A label such as Fe1 counts that element's sites, in the structure's order.", "Moments that are too large can reverse the polarisation's sign, as they do in iron.", "r²SCAN puts the magnetic metals Cr, Fe and Co too low in energy beside many of their compounds, so one that has been made can seem unstable, most of all where that element is among its competing phases.", "In our tests r²SCAN made most magnetic metals' net moments too large, a few by over half. A weak moment can be several times too large, and even a large one may not be real."], "caution": "Some of these results are doubtful; see the notes after them.", "structure": {"cell": {"a": 8.034, "c": 11.635}, "sites": [["La", "4a", 0, 0, 0.25], ["Fe", "16k", 0.0631, 0.2053, 0], ["Fe", "16l", 0.1105, 0.6105, 0.3246], ["Si", "4d", 0, 0.5, 0], ["Si", "16l", 0.1839, 0.6839, 0.1236]], "relaxed_in": "r²SCAN", "starting_structure": "a calculated one from the Materials Project"}, "values": {"magnetic_order": "ferromagnetic", "kind_of_order_is_decided_in_this_method": true, "net_moment_μB_per_formula_unit": 18.62, "magnetisation_T": 1.16, "site_moments_μB": {"La": -0.17, "Fe1": 2.52, "Fe2": 2.45, "Si1": -0.08, "Si2": -0.08}, "spin_polarisation_at_fermi_level_percent": -48, "list_of_orders": [{"order": "parallel spins", "energy_meV_per_magnetic_atom": 0}, {"order": "spins opposed in none of the Fe1–Fe1 pairs at 2.44 Å, none of the Fe2–Fe2 pairs at 2.48 Å, half of the Fe1–Fe2 pairs at 2.55 Å and all of the Fe2–Fe2 pairs at 3.61 Å", "energy_meV_per_magnetic_atom": 39}, {"order": "spins opposed in none of the Fe1–Fe1 pairs at 2.44 Å, none of the Fe2–Fe2 pairs at 2.48 Å, half of the Fe1–Fe2 pairs at 2.55 Å and none of the Fe2–Fe2 pairs at 3.61 Å", "energy_meV_per_magnetic_atom": 39}, {"order": "spins opposed in all of the Fe1–Fe1 pairs at 2.44 Å, none of the Fe2–Fe2 pairs at 2.48 Å, none of the Fe1–Fe2 pairs at 2.55 Å and all of the Fe2–Fe2 pairs at 3.61 Å", "energy_meV_per_magnetic_atom": 53}]}, "ground_state": {"method": "r²SCAN", "program": "dft", "energy_above_hull_meV_per_atom": 13}, "notes_on_the_results": {"notes": ["By their coarse meshes of k-points, the list's energies can be several meV off.", "The polarisation is averaged over about 0.1 eV, and is negative since it favours the minority spin.", "This is the lowest state found from 26 collinear starts. The list's distances and energies, per Fe, are from rougher runs with fewer k-points, on the structure relaxed from parallel spins. With the two compared states relaxed and with the full k-points, the best other state lies 23 meV per Fe higher. The list leaves out further states, from +62 up."]}}